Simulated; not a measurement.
{"formula": "Ge2TeSe", "space_group": "R-3m", "property": "relaxed structure and formation energy", "method": {"name": "r²SCAN", "program": "dft", "known_error": "On compounds other than oxides and halides in our tests, it missed measured formation enthalpies by 0.06 eV per atom and volumes by 1.6% on average. Its competing phases and elements may have used one too. Put on one zero, their energies agreed within 0.13 meV per atom in nine of ten, but about one magnetic run in fifty ended in another state."}, "notes": ["The values with spin–orbit coupling rest on a further run, with no atom moved. All the others leave it out.", "The hull is built from a list of measured and predicted phases of these elements, in the same method. Most of those were relaxed by a learned potential and then loosely by DFT, which in a few left the potential's cell as it was.", "The formation energy is relative to diamond Ge, trigonal Te and trigonal Se.", "Our list of phases has no other structure of this formula, so none was compared.", "The relaxed crystal is itself among the listed phases, one from the Materials Project.", "Its two gaps alone don't show whether spin–orbit coupling has inverted the bands.", "With spin–orbit coupling a gap in r²SCAN is usually too narrow, unless the bands are inverted, so it needn't be nearer the real one than the gap without."], "caution": "Some of these results are doubtful; see the notes after them.", "values": {"formation_energy_eV_per_atom": -0.055, "energy_above_hull_meV_per_atom": 97, "cohesive_energy_eV_per_atom": 3.19, "band_gap_eV": 0.28, "gap_is_direct": false, "least_direct_gap_eV": 0.3, "density_g_per_cm3": 5.99, "volume_Å3_per_atom": 24.38, "magnetic_order": "none", "formation_energy_with_spin_orbit_eV_per_atom": -0.049, "band_gap_with_spin_orbit_eV": 0.15, "least_direct_gap_with_spin_orbit_eV": 0.17, "dimensions_of_bonding": 3, "is_polar": false, "nearest_neighbours_Å": {"Ge–Se": 2.84, "Ge–Te": 2.96}, "neighbours": {"Ge": "3 Se at 2.84 Å and 3 Te at 2.96 Å [GeSe₃Te₃ octahedron]", "Te": "6 Ge at 2.96 Å", "Se": "6 Ge at 2.84 Å"}, "shortest_distances_of_other_pairs_Å": {"Ge–Ge": 3.92}, "lowest_mixture_of_other_formulas": [{"formula": "GeTe", "space_group": "R-3m", "share_of_atoms": 0.5, "formation_energy_eV_per_atom": -0.066, "structure_is_from": "Alexandria"}, {"formula": "GeSe2", "space_group": "P2_1/c", "share_of_atoms": 0.375, "formation_energy_eV_per_atom": -0.317, "structure_is_from": "the Materials Project"}, {"formula": "Ge", "share_of_atoms": 0.125}], "energy_above_that_mixture_meV_per_atom": 97}, "structure": {"cell": {"a": 4.108, "c": 20.02}, "sites": [["Ge", "6c", 0, 0, 0.2447], ["Te", "3a", 0, 0, 0], ["Se", "3b", 0, 0, 0.5]], "relaxed_in": "r²SCAN", "before_relaxation": {"source": "a calculated one from the Materials Project", "space_group": "R-3m", "cell": {"a": 4.121, "c": 20.17}, "sites": [["Ge", "6c", 0, 0, 0.2451], ["Te", "3a", 0, 0, 0], ["Se", "3b", 0, 0, 0.5]]}}, "notes_on_the_results": {"notes": ["A learned potential took the relaxation's first steps, and DFT finished it. Its relaxation looked for no distortion of lower symmetry, except any that an order of spins or orbitals brings. A separate calculation of its harmonic phonons, in the same method, gave an imaginary mode. That may mean that the crystal would distort at 0 K. These values are for the structure as given.", "With a gap as narrow as this crystal's, r²SCAN can put the wrong valley lowest, as it does in Ge.", "Through its 3 Te and 3 Se, Ge shares edges with 12 Ge, and corners with 6 Ge (Ge–Se/Te–Ge 180°).", "No moments survive from a start with parallel spins.", "The band gap is indirect, from the zone-boundary point k = (0, 0.5, 1) to Γ. The least direct gap lies at Γ. Here k is in the reciprocal axes of the conventional cell.", "In r²SCAN, a gap as narrow as this crystal's is often half the real one, or less."]}, "run_times": {"relaxation_and_ground_state": ["The learned potential PET-MAD, first guess at the structure, which DFT may not use (4 atoms): 17 s on 4 vCPUs (AMD EPYC).", "r²SCAN single point, 5 runs (4 atoms): from 3 s (108 k-points, spin-polarised) to 5 s (108 k-points) on 4 vCPUs, summing to 20 s.", "r²SCAN relaxation (4 atoms, 196 k-points, 5 steps): 5 s on 4 vCPUs (Intel Xeon 6975P-C).", "r²SCAN single point with band energies, 3 runs (4 atoms, 256 k-points): from 5 s (bands at 53 k-points) to 6 s (bands at 150 k-points) on 4 vCPUs (Intel Xeon 6975P-C), summing to 16 s.", "r²SCAN+SOC single point with band energies, 2 runs (4 atoms, 108 k-points): 6 s (bands at 8 k-points) and 11 s (with a search for the band edges over many further k-points) on 4 vCPUs.", "Together these used 5.0 vCPU-minutes."]}}